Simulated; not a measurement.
{"what": "The passage of one H atom through monolayer h-BN with a single B vacancy whose 3 rim atoms are replaced by O.", "series": ["Non-metal atoms through monolayer h-BN with a single B vacancy whose 3 rim atoms are replaced by O (the atom changes)", "H atoms through openings in monolayer h-BN (the opening changes)"], "method": "Plane-wave PAW DFT in VASP 6.6.1, with Gaussian smearing of 0.01 eV, and a correction of the energy for the cell's dipole. Structures, and every value that names no other method, are from r²SCAN+rVV10 on Γ alone, at its own lattice constant. Structures, paths and vibrations are on quicker settings (450 eV, coarser grids and softer datasets), and the values under energies are single points at 500 eV. At each minimum and top the next lower total moment was tried too. So was the next higher, if the free guest and the empty sheet have that much, if moments were opposed, or if the gap for turning a spin was under 1.2 eV. Where a low-lying state had two or more unpaired electrons on separate atoms, one start with those opposed was tried as well. The values of HSE06+D3(BJ), rev-vdW-DF2, RPBE+D3(0) are single points at those structures, from r²SCAN+rVV10's lowest spin state and any of another total within 0.4 eV, and not their own minima or saddles. D3 is added by the library dftd3, with no three-body term. The periodic cell is neutral, with one guest, and the sheet free-standing, with no substrate or field. Spin is collinear, with no spin–orbit coupling. Energies are static, with no zero-point or thermal terms, except where they say so.", "search": "The learned potential PET-MAD-S 1.6 proposed the structures: it dropped the atom on up to ten spots of each face (or of one, where they're alike) and put it at 16 random places in the sheet, all within 2.3 Å of the defect's middle. The minima and tops given here were then relaxed in r²SCAN+rVV10, with every atom free and the cell fixed, by our own optimiser. A hop's images were roughly relaxed across it, each with a spring to its proposed place, and its saddle was then converged with no spring. A saddle's order was tested only in the guest's own vibrations. The atom was also dropped into the widest channel in r²SCAN+rVV10 itself, and straight over the potential's best landing if that lay within the sheet and no other drop had reached it. The potential disfavours an unbonded atom, so DFT also tried it in the widest straight channel, which promised no lower way. The path is the lowest over all those hops, which may be joined through copies by symmetry. Hops that looked far lower than the highest weren't climbed. No path was tried on which the atom stays behind in place of one of the sheet's, or carries one away, so a lower route may exist.", "lab_check": "This kind missed its only measured barrier: r²SCAN+rVV10 gives 4.2 eV for H through flat graphene, four times the 1.0 eV that one lab infers for it (Sun et al., arXiv:1912.09220), perhaps of another process. H's binding to graphene is within 3% of a value inferred from its lifetime on graphite, and Si's bond in graphene's vacancy within 4% of its imaged length. Six of seven observed sites or moments are right. The exception is H on h-BN, which is seen on B in a thin film, and here rests unbonded. Nothing is checked for the chalcogenides, or for a barrier at a defect.", "known_errors": "The search can miss a lower path or minimum. Two random cases that were searched again, harder and from another seed, gave the same within 1 meV, which is too few to say how often. The cell's size is still untested for atoms. The other functionals are at the main one's lattice constant, so part of their spread is strain. In graphene and h-BN, RPBE gains about 0.8 eV for each Å by which the sheet's bonds lengthen in all, which can be most of a low barrier, and rev-vdW-DF2 a third of that. ", "definitions": "A minimum counts if the guest has pulled none of the sheet's atoms from its place and lies within 3.1 Å of the defect's axis, or else only where no other was found. A landing is the lowest such one that an atom dropped from that side relaxed into, which can lie within the sheet, or any lower one on the paths at over 0.5 Å from the middle on that side, if the way from there has the same top. A barrier is the path's top over that landing, so it leaves out the energy to get away again afterwards. The binding energy is the free atom's and the empty sheet's, less that of the deepest minimum that counts, which needn't lie on the path. A height is over the sheet's middle plane, as that lies about the atom. ", "empty_sheet": {"cell": "O3B35N33", "lattice_constant_A": 2.498, "faces_are_alike": true, "widest_straight_channel_radius_to_the_nuclei_A": 1.54, "buckling_A": 0.01, "cell_moment_muB": 0, "gap_between_the_cells_levels_at_Γ_eV": {"r²SCAN+rVV10": 5.28, "HSE06+D3(BJ)": 5.75}, "about": "It was relaxed from the lowest form that an earlier search, in our DFT code, had found from starts near the plain cut. One whose atoms have hopped to other sites could be lower.", "largest_move_as_the_opening_relaxed_A": 0.1}, "free_atom_moment_muB": {"r²SCAN+rVV10": 1.0, "HSE06+D3(BJ)": 1.0, "rev-vdW-DF2": 1.0, "RPBE+D3(0)": 1.0}, "outcome": "In r²SCAN+rVV10 the top lies 1.1 eV over the free atom, so a landed atom leaves the sheet more easily than it passes, unless leaving has as high a barrier, which wasn't calculated.", "energies": {"barrier_from_above_eV": {"r²SCAN+rVV10": 1.16, "HSE06+D3(BJ)": 1.28, "rev-vdW-DF2": 0.9, "RPBE+D3(0)": 1.09}, "binding_energy_eV": {"r²SCAN+rVV10": 0.07, "HSE06+D3(BJ)": 0.03, "rev-vdW-DF2": 0.08, "RPBE+D3(0)": 0.04}, "top_over_the_free_atom_eV": {"r²SCAN+rVV10": 1.08, "HSE06+D3(BJ)": 1.26, "rev-vdW-DF2": 0.82, "RPBE+D3(0)": 1.05}, "deepest_minimum_over_half_a_molecule_of_H₂_eV": {"r²SCAN+rVV10": 2.25, "HSE06+D3(BJ)": 2.23, "rev-vdW-DF2": 2.35, "RPBE+D3(0)": 2.24}, "top_over_half_a_molecule_of_H₂_eV": {"r²SCAN+rVV10": 3.41, "HSE06+D3(BJ)": 3.52, "rev-vdW-DF2": 3.25, "RPBE+D3(0)": 3.33}, "deepest_minimum_over_an_adatom_on_the_perfect_sheet_eV": {"r²SCAN+rVV10": 0.0, "HSE06+D3(BJ)": 0.0, "rev-vdW-DF2": 0.0, "RPBE+D3(0)": 0.01}, "top_over_an_adatom_on_the_perfect_sheet_eV": {"r²SCAN+rVV10": 1.15, "HSE06+D3(BJ)": 1.29, "rev-vdW-DF2": 0.9, "RPBE+D3(0)": 1.1}}, "agreement": {"barrier_from_above": "The 4 functionals span 0.38 eV (33% of r²SCAN+rVV10's value), and agree on the sign.", "binding_energy": "The 4 functionals span 0.050 eV (71% of r²SCAN+rVV10's value), and agree on the sign.", "top_over_the_free_atom": "The 4 functionals span 0.44 eV (41% of r²SCAN+rVV10's value), and agree on the sign."}, "the_guest's_vibrations_per_cm": {"about": "Harmonic, and negative where imaginary. The sheet is held still, so the top's lowest, which is taken as the one along the path, can be real. Those under about 100, or 200 for H, are within the noise.", "at_the_landing_from_above": [-152, -79, 150], "at_the_top": [154, 1012, 1675]}, "what_zero_point_energy_would_add_to_the_barrier_eV": 0.14, "rates": {"about": "Passages a second of an atom at the upper landing, by harmonic transition-state theory with no tunnelling: the prefactor times exp(−barrier/kT). The prefactor has only the guest's own vibrations and zero-point energy, with the sheet held still and soft or imaginary modes taken as at least 50 cm⁻¹, so it's rough, by a factor of ten or more. It leaves out getting away on the far side, and the atom's leaving, pairing or etching the sheet by easier ways.", "at_25_C": {"log10_of_the_prefactor_per_s": 9.3, "log10_of_the_rate_per_s": {"r²SCAN+rVV10": -10.3, "HSE06+D3(BJ)": -12.3, "rev-vdW-DF2": -5.9, "RPBE+D3(0)": -9.1}, "spread_in_decades": 6.4}, "at_400_C": {"log10_of_the_prefactor_per_s": 10.2, "log10_of_the_rate_per_s": {"r²SCAN+rVV10": 1.5, "HSE06+D3(BJ)": 0.6, "rev-vdW-DF2": 3.5, "RPBE+D3(0)": 2.1}, "spread_in_decades": 2.8}}, "landing_from_above": {"height_A": 2.31, "nearest_neighbours_A": {"O": [2.75, 2.79, 2.81]}, "moment_in_the_guest's_paw_sphere_muB": 0.38, "guest_bader_charge_e": 0.01, "largest_move_of_a_sheet_atom_A": 0.02, "cell_moment_muB": {"r²SCAN+rVV10": 1.0, "HSE06+D3(BJ)": 1.0, "rev-vdW-DF2": 1.0, "RPBE+D3(0)": 1.0}, "gap_between_the_cells_levels_at_Γ_eV": {"r²SCAN+rVV10": 3.8, "HSE06+D3(BJ)": 5.54}}, "top_of_the_path": {"height_A": 1.15, "nearest_neighbours_A": {"O": [1.06]}, "moment_in_the_guest's_paw_sphere_muB": 0.07, "guest_bader_charge_e": 0.4, "largest_move_of_a_sheet_atom_A": 0.39, "cell_moment_muB": {"r²SCAN+rVV10": 1.0, "HSE06+D3(BJ)": 1.0, "rev-vdW-DF2": 1.0, "RPBE+D3(0)": 1.0}, "gap_between_the_cells_levels_at_Γ_eV": {"r²SCAN+rVV10": 1.23, "HSE06+D3(BJ)": 1.34}, "energy_of_deforming_the_sheet_alone_eV": 0.69}, "held_in_the_widest_channel": {"about": "In r²SCAN+rVV10 on the quicker settings, with the atom held at the height at which that is narrowest, and all else roughly relaxed on a spring. It needn't be a minimum or a saddle.", "over_the_free_atom_eV": 0.92}, "path": {"about": "From above to below, in r²SCAN+rVV10 on the quicker settings. Energies count from the landing from above, and the images' include the smearing's entropy. Images are only roughly relaxed, on springs, and can lie a few per cent over a saddle. Of two humps in a hop that mirror each other only one was climbed.", "steps": [{"minimum_eV": 0.0, "height_A": 2.31, "nearest_neighbours_A": {"O": [2.75, 2.79, 2.81]}}, {"hop": "climbed", "top_eV": 1.13, "images_height_A": [2.31, 2.04, 1.77, 1.54, 1.32, 1.05, 1.15, 0.66, 0.3, 0.11, -0.12, -0.31, -0.68, -1.13, -1.03, -1.31, -1.55, -1.77, -2.04, -2.31], "images_eV": [0.0, 0.01, 0.05, 0.15, 0.31, 0.58, 1.13, 0.77, 0.53, 0.85, 0.85, 0.53, 0.79, 1.13, 0.6, 0.31, 0.14, 0.05, 0.01, 0.0], "images_cell_moment_muB": [1.0, 1.0, 1.0, 1.0, 1.0, 1.0, 1.0, 1.0, 1.0, 1.0, 1.0, 1.0, 1.0, 1.0, 1.0, 1.0, 1.0, 1.0, 1.0, 1.0], "its_dips_relaxed": [{"minimum_eV": 0.49, "height_A": 0.07, "nearest_neighbours_A": {"O": [1.0]}}, {"minimum_eV": 0.49, "height_A": -0.07, "nearest_neighbours_A": {"O": [1.0]}}]}, {"minimum_eV": 0.0, "height_A": -2.31, "nearest_neighbours_A": {"O": [2.75, 2.79, 2.81]}}], "crosses_this_far_from_the_axis_A": 0.5}, "structures": {"about": "Cartesian positions in Å, from r²SCAN+rVV10, of the guest and then of 24 of the sheet's atoms about its way.", "cell": [[14.99, 0.0, 0.0], [-7.495, 12.982, 0.0], [0.0, 0.0, 14.0]], "empty": ["O 1.33 -0.77 0.00", "B -1.22 2.17 0.00", "O 0.00 1.54 0.00", "N -1.25 3.61 0.00", "B 1.27 -2.14 0.00", "N 2.50 -2.89 0.00", "B 2.49 -0.03 0.00", "N 3.75 -0.72 0.00", "B 1.22 2.17 0.00", "N 2.46 1.42 0.00", "B 0.00 4.33 0.00", "N 1.25 3.61 0.00", "B 3.75 -2.17 0.00", "B 5.00 0.00 0.00", "B 3.72 2.15 0.00", "N -3.75 -0.72 0.00", "B -3.75 -2.17 0.00", "N -2.50 -2.89 0.00", "B -2.49 -0.03 0.00", "O -1.33 -0.77 0.00", "N -2.46 1.42 0.00", "B 0.00 -4.30 0.00", "B -1.27 -2.14 0.00", "N 0.00 -2.84 0.00"], "landing_from_above": ["H 0.08 -0.01 2.30", "O 1.34 -0.77 -0.02", "B -1.22 2.17 -0.01", "O 0.00 1.54 -0.02", "N -1.25 3.61 0.00", "B 1.27 -2.14 -0.01", "N 2.51 -2.89 0.01", "B 2.49 -0.03 -0.01", "N 3.75 -0.72 0.00", "B 1.22 2.17 -0.01", "N 2.46 1.42 -0.01", "B 0.00 4.33 0.00", "N 1.25 3.61 -0.01", "B 3.75 -2.17 0.01", "B 5.00 0.00 0.00", "B 3.72 2.15 -0.01", "N -3.75 -0.72 0.00", "B -3.75 -2.17 0.00", "N -2.50 -2.89 0.00", "B -2.49 -0.03 -0.01", "O -1.33 -0.77 -0.01", "N -2.46 1.42 -0.01", "B 0.00 -4.30 0.00", "B -1.27 -2.14 0.00", "N 0.00 -2.84 0.00"], "top_of_the_path": ["H 0.79 -0.43 1.25", "O 1.32 -0.76 0.39", "B -1.22 2.17 -0.06", "O 0.00 1.54 -0.08", "N -1.25 3.61 -0.05", "B 1.26 -2.18 0.11", "N 2.50 -2.88 0.04", "B 2.50 -0.02 -0.09", "N 3.75 -0.73 0.02", "B 1.22 2.18 -0.04", "N 2.46 1.43 -0.04", "B 0.00 4.34 -0.03", "N 1.25 3.62 -0.03", "B 3.76 -2.16 0.06", "B 5.00 0.00 0.00", "B 3.72 2.15 -0.03", "N -3.75 -0.72 0.01", "B -3.76 -2.17 0.03", "N -2.51 -2.89 0.05", "B -2.49 -0.03 0.00", "O -1.33 -0.77 0.04", "N -2.46 1.42 -0.04", "B 0.00 -4.31 0.04", "B -1.28 -2.14 0.07", "N 0.00 -2.84 0.09"]}, "run_times": ["r²SCAN+rVV10 relaxations of the perfect sheet's unit in VASP, at eight lattice constants (2 atoms): 412 s on 8 vCPUs (AMD EPYC).", "r²SCAN+rVV10 relaxation in VASP, with any trials of other spin states, 9 runs (71 to 72 atoms): 253 to 3,192 s each on 16 vCPUs (AMD EPYC, Intel Xeon).", "a search for resting places and paths, by the learned potential PET-MAD-S 1.6 (72 atoms): 149 s on 8 vCPUs (AMD EPYC).", "r²SCAN+rVV10 relaxation of one image across its path, in VASP, 39 runs (72 atoms): 437 to 9,520 s each on 16 vCPUs (AMD EPYC, Intel Xeon).", "r²SCAN+rVV10 search for a saddle in VASP, which didn't settle, 2 runs (72 atoms): 7,862 to 10,948 s each on 16 vCPUs (AMD EPYC, Intel Xeon).", "r²SCAN+rVV10 search for a saddle in VASP, with the guest's vibrations and any trials of other spin states there, 2 runs (72 atoms): 3,850 to 9,270 s each on 16 vCPUs (AMD EPYC).", "single points in VASP, with any trials of other spin states, by r²SCAN+rVV10, rev-vdW-DF2, RPBE+D3(0), 3 runs (71 to 72 atoms): 409 to 1,219 s each on 16 vCPUs (AMD EPYC, Intel Xeon).", "single points in VASP, with any trials of other spin states, by r²SCAN+rVV10, HSE06+D3(BJ), 3 runs (71 to 72 atoms): 275 to 707 s each on 32 vCPUs (AMD EPYC, Intel Xeon).", "single points in VASP, with any trials of other spin states, by r²SCAN+rVV10 (71 atoms): 294 s on 16 vCPUs (AMD EPYC).", "the guest's vibrations by finite differences, in r²SCAN+rVV10, in VASP (72 atoms): 886 s on 16 vCPUs (AMD EPYC).", "single points in VASP, with any trials of other spin states, by r²SCAN+rVV10, rev-vdW-DF2, RPBE+D3(0), 2 runs (1 to 2 atoms): 171 to 366 s each on 8 vCPUs (AMD EPYC).", "single points in VASP, with any trials of other spin states, by r²SCAN+rVV10, HSE06+D3(BJ), 2 runs (1 to 2 atoms): 130 to 234 s each on 8 vCPUs (AMD EPYC).", "single points in VASP, with any trials of other spin states, by r²SCAN+rVV10 (1 atoms): 94 s on 8 vCPUs (AMD EPYC).", "r²SCAN+rVV10 relaxation in VASP, with any trials of other spin states (2 atoms): 126 s on 8 vCPUs (AMD EPYC)."]}